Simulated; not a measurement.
{"formula": "Bi4SnSe7", "space_group": "P-3m1", "property": "lattice thermal conductivity", "of": {"temperature_K": 600}, "method": {"name": "the phonons' Boltzmann equation with three-phonon, four-phonon and isotope scattering, and wave-like tunnelling between branches, on forces from r²SCAN+rVV10", "program": "The DFT code, phono3py 4.13 and FourPhonon 1.3, with our own scripts for the force constants", "known_error": "In our tests near 300 K, some in PBEsol, crystals that were too anharmonic for this method or had imaginary modes came out at 0.3 to 4 times the measured value."}, "notes": ["The crystal is taken as perfectly ordered, and any mixing of its elements on one kind of site, as in a solid solution, would usually lower the conductivity, and greatly if their masses differ widely.", "An element's sites are numbered in the order in which the structure lists them.", "Wavevectors q are in the reciprocal axes of the conventional cell.", "The vibrations are calculated without spin–orbit coupling, which can shift them with such heavy atoms.", "The remaining notes are on the crystal's structure and ground state.", "Without spin–orbit coupling, the gap in r²SCAN+rVV10 of a compound of Pb, Bi or Po can be far wider than the real one, as it is in PbTe and Bi₂Te₃.", "With spin–orbit coupling a gap in r²SCAN+rVV10 is usually too narrow, so it needn't be nearer the real one than the gap without."], "caution": "Some of these results are doubtful; see the notes after them.", "values": {"conductivity_W_per_m_K": null}, "structure": {"cell": {"a": 4.157, "c": 23.003}, "sites": [["Bi", "2d", "1/3", "2/3", 0.1612], ["Bi", "2d", "1/3", "2/3", 0.4162], ["Sn", "1a", 0, 0, 0], ["Se", "1b", 0, 0, 0.5], ["Se", "2c", 0, 0, 0.2281], ["Se", "2d", "1/3", "2/3", 0.6511], ["Se", "2d", "1/3", "2/3", 0.9236]], "relaxed_in": "r²SCAN+rVV10", "starting_structure": "a calculated one from the Alexandria database"}, "ground_state": {"method": "r²SCAN+rVV10", "program": "dft", "energy_above_hull_meV_per_atom": 6, "magnetic_order": "none"}, "notes_on_the_results": {"notes": ["The conductivity isn't settled, since at 600 K the calculated widths of its phonons are on average 10.8% of their frequencies, and we trust this perturbation theory only up to 8%. The fitted force constants give no imaginary phonon.", "Much of the heat would pass by tunnelling between modes, which this method overestimates in a crystal of weakly bound layers, chains or molecules. The solution itself came to 0.78 W/(m K), as a mean over directions. That and the figures below may be far off, and count as no values. In our tests, crystals that were too anharmonic mostly came out at 0.4 to 0.9 times their measured conductivities, but CuI at 4 times. The force constants were fitted to the forces in 90 randomly displaced supercells, with Born charges found by perturbation theory with r²SCAN.", "By direction, the solution came to 0.98 W/(m K) in the plane of a and b, and 0.37 along c. The lowest isn't settled, since much of it is tunnelling between modes, which this method overestimates across weakly bound layers or chains.", "The heat capacity is 1.44 MJ/(m³ K). In displacements as large as classical thermal motion's, the cubic forces are 29% of the harmonic ones. The strongest bonds set that figure, which says little of a loosely held atom. Over all the modes, most of which carry little heat, the phonons' widths are on average 10.8% of their frequencies. Four-phonon collisions make 12% of the scattering of those that carry the heat.", "Half of the heat is carried by phonons below 24 cm⁻¹, and nine tenths below 97, in a spectrum that reaches 180. Half is carried by free paths of over 10 nm, in modes that hold 1.0% of the heat capacity. Half is carried by phonons that are faster than 1.4 km/s, and half by those that live longer than 7.5 ps. These medians follow whichever modes still carry the heat, so more scattering can raise them.", "By frequency, in steps of 20 cm⁻¹ from zero, the shares of the heat are 31, 41, 12, 4, 4, 3 and 1%, with 4% above 140. By branch, counted from the lowest at each wavevector, the first 6 carry 23, 16, 12, 6, 12 and 5%, and the other 30 together 25%.", "These are the 8 modes with the largest shares of the heat on this mesh of 675 wavevectors, each with its number of equivalent wavevectors, its frequency, speed and lifetime, and their joint share: branch 5 at q = (1/15, 0, 0), ×6, 21 cm⁻¹, 3.2 km/s, 11 ps, 4.6%; branch 1 at q = (1/15, 0, 0), ×6, 11 cm⁻¹, 1.9 km/s, 27 ps, 4.0%; branch 5 at q = (0, 1/15, 1/3), ×6, 21 cm⁻¹, 2.6 km/s, 17 ps, 3.8%; branch 3 at q = (0, 0, 1/3), ×2, 11 cm⁻¹, 2.2 km/s, 63 ps, 3.4%; branch 2 at q = (1/15, 0, 1/3), ×6, 11 cm⁻¹, 1.4 km/s, 47 ps, 3.2%; branch 1 at q = (1/15, 0, 1/3), ×6, 11 cm⁻¹, 1.3 km/s, 61 ps, 3.2%; branch 2 at q = (1/15, 0, 0), ×6, 12 cm⁻¹, 1.9 km/s, 21 ps, 3.1%; branch 1 at q = (0, 1/15, 1/3), ×6, 13 cm⁻¹, 1.8 km/s, 20 ps, 2.3%. The modes nearest Γ also stand for the longer waves that the mesh misses, so their shares, and those of the lowest frequencies, depend on the mesh.", "It would be 11% higher without four-phonon scattering, the same with one isotope of each element, and 1% lower by relaxation times, which treat every collision as resisting the flow. Tunnelling between modes gives 33% of it, or 0.25 W/(m K), which is left out of the shares of the heat above. Our own correction for the longest sound waves, which phono3py's mesh samples poorly, gives 9% of the conductivity. In grains of 100 nm, whose walls scatter every phonon, it is 0.68 W/(m K), or 87% as much. That includes 0.25 W/(m K) of tunnelling, which was calculated again with the walls' scattering added to the modes' widths. Of the heat in those grains, tunnelling aside, half is carried below 30 cm⁻¹ and nine tenths below 107, and the lowest three branches carry 46%. Tunnelling isn't calculated again for the mean values without four-phonon scattering and with one isotope of each element, but is held at 0.25 W/(m K).", "By the fitted force constants, the lowest optical mode at Γ is 16 cm⁻¹, moving the atoms mostly perpendicular to c, with 64% of its kinetic energy on Bi (40% on Bi2 and 24% on Bi1) and 28% on Se (11% on Se3); and the lowest mode of the waves that double the cell, at A, is 10 cm⁻¹, moving the atoms mostly perpendicular to c, with 52% of its kinetic energy on Bi (52% on Bi1), 33% on Se (16% on Se4 and 16% on Se2) and 16% on Sn. Under 40 cm⁻¹ the fit can be off by tens of cm⁻¹, and can hide a weak instability. A mode can be low because its atoms are heavy, so these shares needn't show which atom is held most loosely.", "At 600 K its phonons are strongly damped. Heat then also shifts their frequencies, which is left out, and can change the value by a third or more.", "A separate calculation of its harmonic spectrum, by frozen waves, found no imaginary mode at its own wavevectors."]}, "run_times": {"this_property": ["Drawing of randomly displaced supercells: 1 s on 4 vCPUs (AMD EPYC).", "r²SCAN+rVV10 single point, 94 runs: from 11 s (36 atoms, 8 k-points) to 44 s (60 atoms, 12 k-points) on 16 vCPUs, summing to 31 min.", "r²SCAN DFPT permittivity and Born charges with their ground state (12 atoms, 144 k-points, further k-points of its own for the field's response): 97 s on 16 vCPUs (AMD EPYC).", "phono3py and FourPhonon, phonon Boltzmann transport with three-phonon scattering and randomly sampled four-phonon processes, after a fit of force constants to given forces (12 atoms, 675 three-phonon q-points): 3.4 min on 16 vCPUs (Intel Xeon).", "Together these used 9.5 vCPU-hours."]}}